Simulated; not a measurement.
{"formula": "YCo9Si2", "space_group": "I4_1/amd", "property": "orbital make-up of the electronic states", "method": {"name": "r²SCAN, with Löwdin's projections of the states", "program": "our DFT code", "known_error": "In our tests on 61 crystals, our DFT code and VASP agreed within 0.05 eV on a centre and 1 point on a share nine times in ten, but another choice of orbitals often changes a share by 10 to 60% of itself, and typically moves a centre by 0.1 eV, or by 0.3 for an early metal's d and 0.7 for a metal's p."}, "notes": ["Our DFT code projects the states on free atoms' orbitals, made orthogonal by Löwdin's method, and our own script averages over energy, so counts and shares are approximate.", "A shell's centre is the mean energy of the middle 80% of its filled states, over all its element's atoms, and its marks are the means around their 10% and 90% points. Its count includes its share of the bonds, so a formally empty shell has one too.", "Energies are from the Fermi level, and states are counted down to −12 eV, or −17 for Y 4d and Si 3p. A shell may have gaps between its marks, so its centre is a mean and needn't be a level. Weight in a distant band can pull a mark far out, and the centre too.", "Densities of states are of both spins, and are converged to about 5%, except beside narrow peaks and in dips. Those at the Fermi level are averaged over about 0.1 eV, so beside a steep edge they take in its tail.", "The rest of the states lies in shells that aren't named, such as most elements' outer s, or in no orbital, as between the atoms. Most metals' empty p shells aren't projected on, so their neighbours' counts and shares take in part of that weight.", "The d shell of Y is wide enough to take in part of the neighbours' states, so its weight in the filled states and at the Fermi level can be too high.", "The remaining notes are on the crystal's structure and ground state.", "r²SCAN puts the magnetic metals Cr, Fe and Co too low in energy beside many of their compounds, so one that has been made can seem unstable, most of all where that element is among its competing phases.", "r²SCAN can give a metal moments that are too large, or that the real one lacks, and can choose the wrong order."], "structure": {"origin_choice": 2, "cell": {"a": 9.53, "c": 6.457}, "sites": [["Y", "4a", 0, 0.75, 0.125], ["Co", "4b", 0, 0.25, 0.375], ["Co", "32i", 0.1217, 0.0419, 0.1905], ["Si", "8d", 0, 0, 0.5]], "relaxed_in": "r²SCAN", "starting_structure": "a calculated one from the Materials Project"}, "values": {"filled_shells": {"Y 4d": {"electrons_per_atom": 2.2, "centre_eV": -2.74, "lower_mark_eV": -5.9, "upper_mark_eV": -0.6}, "Co 3d": {"electrons_per_atom": 7.8, "centre_eV": -2.57, "lower_mark_eV": -4.6, "upper_mark_eV": -0.8}, "Si 3p": {"electrons_per_atom": 3.2, "centre_eV": -4.78, "lower_mark_eV": -7.0, "upper_mark_eV": -1.4}}, "states_at_the_fermi_level_per_eV_per_atom": 0.7, "mean_states_per_eV_per_atom_in_ranges_from_the_fermi_level": {"−1.5 to 0 eV": 1.01, "−0.3 to 0 eV": 0.82, "0 to 0.3 eV": 0.81, "0 to 1.5 eV": 0.86}, "shares_at_the_fermi_level_percent": {"Co 3d": 75, "Si 3p": 8, "Y 4d": 6, "the rest": 11}, "states_at_the_fermi_level_per_eV_per_atom_of_its_element": {"Y 4d": 0.5, "Co 3d": 0.7, "Si 3p": 0.34}}, "ground_state": {"method": "r²SCAN", "program": "our DFT code", "energy_above_hull_meV_per_atom": 96, "magnetic_order": "ferromagnetic"}, "notes_on_the_results": {"notes": ["Within 1.5 eV of the Fermi level the density of states, per eV and atom and averaged over about 0.1 eV, is highest (1.41) at the lower end of that range. Within 1.5 eV of the Fermi level it is lowest (0.52) at the upper end of that range."]}, "run_times": {"this_property": ["Our DFT code, r²SCAN single point with density of states (24 atoms, 7×7×7 k-mesh, 12×12×12 k-mesh for the density of states, spin-polarised): 2.5 min on 16 vCPUs (AMD EPYC)."]}}